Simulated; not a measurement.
{"formula": "Cu0.625Ag0.375AlS2", "space_group": "I-42d", "property": "random alloy", "of": {"alloy": "Cu1-xAgxAlS2", "x": 0.375}, "method": {"name": "r²SCAN on a special quasirandom cell of 128 atoms, at 0 K and without the entropy of mixing; the gap is HSE06's without spin–orbit coupling, self-consistent on one k-point, plus what a dense mesh adds in the end members, and with degenerate band edges averaged", "program": "The DFT code, and icet 4.0 for the arrangement", "known_error": "In our tests on 14 alloys of tetrahedral semiconductors, the gap (with spin–orbit coupling, where that was calculated) was on average 0.2 eV narrower than the measured one (mostly at low temperature); outside the nitrides the bowing was on average 0.1 eV off, and usually too small; and six alloys' interaction parameters lay on average 0.03 eV from those fitted to phase diagrams, usually above."}, "notes": ["The distances are means over each shared site's 4 nearest atoms.", "The formation energy is relative to fcc Cu, fcc Ag, fcc Al and orthorhombic S₈.", "Our list of phases has no other structure of this formula, so none was compared."], "values": {"band_gap_eV": 3.02, "band_gap_with_spin_orbit_eV": 3.01, "gap_type": "direct", "valence_top_at": "Γ", "conduction_bottom_at": "Γ", "bowing_at_this_x_eV": 0.59, "end_members_gaps_in_this_structure_eV": {"CuAlS2": 3.16, "AgAlS2": 3.16}, "mixing_energy_meV_per_atom": 13.0, "interaction_parameter_eV_per_shared_site": 0.221, "formation_energy_eV_per_atom": -0.936, "density_g_per_cm3": 3.67, "volume_Å3_per_atom": 19.39, "volume_above_vegards_law_percent": -0.2, "mean_nearest_neighbour_distances_Å": {"Cu–S": 2.33, "Ag–S": 2.52}}, "structure": {"cell": {"a": 5.434, "c": 10.502}, "sites": [[{"Cu": 0.625, "Ag": 0.375}, "4a", 0, 0, 0], ["Al", "4b", 0, 0, 0.5], ["S", "8d", 0.2713, 0.25, 0.125]], "relaxed_in": "r²SCAN", "starting_structure": "one between the relaxed CuAlS2 and AgAlS2, both begun in the structure of CuAlS2, which is a measured one from the Crystallography Open Database"}, "ground_state": {"method": "r²SCAN", "program": "dft", "energy_above_hull_meV_per_atom": 13}, "notes_on_the_results": {"notes": ["The structure is the supercell's average, in CuAlS2's symmetry, and the atoms lie up to 0.24 Å from its sites. A learned potential took the relaxation's first steps, and DFT finished it."]}, "run_times": {"this_property": ["r²SCAN single point, 7 runs (8 atoms): from 7 s (75 k-points, spin-polarised) to 10 s (245 k-points) on 4 vCPUs (AMD EPYC), summing to 57 s.", "r²SCAN relaxation, 3 runs (8 atoms): from 7 s (36 k-points, 5 steps) to 10 s (75 k-points, 4 steps) on 4 vCPUs (AMD EPYC), summing to 26 s.", "r²SCAN relaxation (128 atoms, 2×2×2 k-mesh, 4 steps): 1.9 min on 16 vCPUs (AMD EPYC).", "r²SCAN single point with band energies, 6 runs (8 atoms): from 6 s (75 k-points, bands at 11 k-points) to 11 s (75 k-points, bands at 61 k-points) on 4 vCPUs (AMD EPYC), summing to 45 s.", "r²SCAN single point with band energies (128 atoms, 1 k-point, bands at 9 k-points): 78 s on 16 vCPUs (AMD EPYC).", "The learned potential PET-MAD, first guess at the structure, which DFT may not use (8 atoms): 14 s on 4 vCPUs (AMD EPYC).", "The learned potential PET-MAD, relaxations of the shaken end members, with the choice of their supercell (128 atoms): 51 s on 4 vCPUs (Intel Xeon).", "HSE06 single point with band energies, 4 runs (8 atoms, bands at 4 k-points): from 13 s (75 k-points) to 21 s (16 k-points) on 16 vCPUs (AMD EPYC), summing to 68 s.", "icet and the learned potential PET-MAD, search for a special quasirandom structure, and its relaxation to start DFT from (128 atoms): 82 s on 4 vCPUs (AMD EPYC).", "r²SCAN+SOC single point with band energies, 2 runs (8 atoms, 16 k-points, bands at 4 k-points): 11 to 13 s each on 4 vCPUs (AMD EPYC).", "HSE06 single point with unfolded bands (128 atoms, 1 k-point, bands at 3 k-points): 27 min on 32 vCPUs (AMD EPYC).", "Together these used 16 vCPU-hours.", "Its runs, timed or not, include those on its pure end members."]}}